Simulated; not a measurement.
{"property": "formation energy and charge levels of a defect in a 2D semiconductor or insulator", "host": "monolayer SnS₂ (1T)", "formula": "SnS2", "defect": "Ti on a site of S", "symbol": "Ti_S", "series": ["Atoms on a site of S, in monolayer SnS₂, with what is put in changing", "Monolayers with Ti on the site of an anion, with the host changing"], "method": "Plane-wave PAW DFT in our DFT code, on a free-standing monolayer that repeats only in its plane, with no symmetry and no vibrations. r²SCAN+rVV10 made 96 rough relaxations in a cell of 36 sites at one k-point, from different sites, remade bonds, random moves and net spins, and from the lowest neutral shapes among 120 relaxations in the learned potential PET-MAD and in another. r²SCAN+rVV10 relaxed the lowest few at each charge in the main cell of 108 sites at Γ, and HSE06, which has no dispersion here, relaxed the lowest few of those, and each charge's shape at the next. r²SCAN+rVV10 also tried HSE06's lowest. rev-vdW-DF2 relaxed only r²SCAN+rVV10's lowest, or failing that HSE06's. Each of these three functionals has its own lattice, which is held. Forces were brought under 0.025 eV/Å. The charges from −2 to +2 were tried. The screened hybrid is a single point on HSE06's structure. It is r²SCAN with a share of exact exchange that follows the sheet's calculated screening, from 13% at short range to 100% at long range. Spin–orbit coupling is only in the values that name it, which are single points with any moment along the normal. Each listed charge's lowest state in the main cell was tested by our DFT code's search for lower electronic states. A charged cell is corrected to a lone defect by our own form of the dielectric-slab correction (after Komsa and others, Phys. Rev. X 4, 031044), with r²SCAN+rVV10's static polarisabilities and the far atoms' potentials.", "lab_check_and_known_error": "This kind missed its lab check for levels, sites and ionisation energies, and passed it for the type of doping. The levels were measured by tunnelling in Mo and W dichalcogenides on substrates, while these sheets are free, and are themselves uncertain by 0.1 to 0.35 eV. With spin–orbit shifts added, HSE06's one-electron levels missed 21 measured depths by 0.30 eV on average (14% of the gap, against a mark of 10%), mostly by being shallower, and ordered 87% of clearly different pairs rightly. Its charge transition levels missed 12 by 0.29 eV (15%), the screened hybrid's by 0.27 (14%), and both ordered only 55% rightly. HSE06 had the measured type of doping in 24 of 26 cases, and the site, shape or spin in 10 of 14, some of them measured on thicker crystals, and two hosts' ionisation energies missed by 3% on average. Before doubtful measurements were set aside those were 25 of 29, 10 of 15 and, for three hosts, 6%. No formation energy was checked against a measurement. In r²SCAN+rVV10, and mostly in Mo and W dichalcogenides, a cell about twice as large moved formation energies and levels by 0.02 eV on average (under 1% of the mean energy or gap), though a shallow carrier's can move by 0.2. In that functional VASP repeated 49 formation energies to 0.02 eV on average (0.7% of their mean size), and 99 levels to under 0.01 eV (0.3% of the gap). In 59 cases from across this kind, a search with three times the starts found an HSE06 state that was over 0.1 eV lower (4% of a typical gap) at 10 of 195 charges, by up to 0.85 eV, though at none in a Mo or W dichalcogenide.", "definitions": "A defect counts as named while its guests stay near their sites and no other atom leaves its own by most of a bond. Other defects of the same atoms, such as swaps, weren't searched in full. Charge transition levels are thermodynamic, between the lowest shapes and spins found at each charge, and include the weakly screened energy of charging a sheet in vacuum. Of the band gaps, only the screened hybrid's and G₀W₀'s have that energy too, so a level just beyond another method's edge (a negative depth) can be inside a free sheet's gap. The screened hybrid's depths can be a few tenths of an eV too large, as its gap is mostly wider than G₀W₀'s and lacks spin–orbit coupling. A substrate or a dielectric would narrow the gap, and make donors and acceptors shallower. A carrier spreads over the cell if its mean weight on the outer half of the atoms is over 60% of that on all. A charge that is only such a carrier isn't counted, and a method that doesn't hold a charge has no value for its levels. A defect that is positive at mid-gap acts as a donor, and one that is negative as an acceptor, while a neutral one may still be a deep trap. There two charges are given where a level lies within 0.1 eV, and a neutral defect's spread carrier counts as given up. The screening length is 2π times the in-plane polarisability. One-electron levels are Kohn–Sham eigenvalues above that method's valence band, aligned by the far atoms with no charge correction. They're among the ten bands on either side of the last filled one, less those that spread over the cell. Without spin or spin–orbit coupling each holds two electrons. HSE06's solid reservoirs have r²SCAN+rVV10's cells, which are scaled to its own minimum unless they hold layers, chains or molecules. In a limit that is rich in one of the host's elements, the monolayer sets the other's, and no further compound is considered. A method in which the monolayer is unstable against its elements has no such limits. Heights count from the bent sheet, and nearest atoms are in Å from the defect's middle, with z along the normal. Moments are Hirshfeld's. A small v is a vacancy.", "notes": ["In HSE06 and r²SCAN+rVV10 neutral Ti_S is metastable, since the same atoms are lower as another defect, which is described at the end. No barrier between them was calculated, and no other neutral value is of that form.", "Ti_S(+2) fits the model of its charge poorly, so its correction is less sure.", "Ti_S(+1) ended with another shape in rev-vdW-DF2 than it started with.", "Ti_S(0) is counted, in r²SCAN+rVV10 and the runs that start from it, with a net spin of 0 μB and another shape. There: One Ti lies 0.18 Å beyond the sheet's outer plane of atoms, bridging two atoms, with 2 S at 2.29 Å and 3 Sn at 2.65 and 3.17 (×2) Å. A site of S is empty, and around it Sn–Sn is 3.40 and 3.59 (×2) Å, against 3.66 Å in the perfect sheet. Of the host's atoms, these have drawn apart: S–Sn from 2.57 to 3.19 Å (×2). The sheet bends by 0.3 Å across the cell.", "In HSE06 the level to the charge -2 lies well inside the conduction band, and isn't listed.", "The charge +3 wasn't tried, and may be stable too."], "host_values": {"lattice_constants_Å": {"HSE06": [3.66], "r²SCAN+rVV10": [3.655], "rev-vdW-DF2": [3.683]}, "bonds_in_HSE06_Å": {"Sn–S": [2.56]}, "band_gap_eV": {"HSE06": 2.52, "screened hybrid": 3.58, "r²SCAN+rVV10": 1.95, "rev-vdW-DF2": 1.48, "r²SCAN+rVV10 with spin–orbit coupling": 1.96, "G₀W₀ from r²SCAN, on HSE06's structure": 3.38}, "valence_band_from_the_vacuum_eV": {"HSE06": -7.44, "screened hybrid": -8.03, "r²SCAN+rVV10": -7.11, "rev-vdW-DF2": -6.95, "r²SCAN+rVV10 with spin–orbit coupling": -7.11}, "static_screening_length_in_r²SCAN+rVV10_Å": 46.2, "carriers_trapped_by_the_perfect_sheet": {"about": "In the same cells and methods, the sheet with no defect was searched for a pair of holes or of electrons that traps itself, from joined atoms and broken bonds, and in HSE06 for a single carrier, from a few distortions. A positive depth means that they are lower trapped than in the band, and a negative one that the state is metastable. No barrier to trapping was calculated, and none of this was checked against a measurement.", "states": [{"carriers": "two holes", "structure_in_HSE06": "Of the host's atoms, these have drawn together: S–S from 3.66 to 2.11 Å. Of the host's atoms, these have drawn apart: S–Sn from 2.56 to 3.73 Å and S–Sn from 2.56 to 3.74 Å. The sheet bends by 0.2 Å across the cell.", "transition": "(+2/0)", "above_the_valence_band_eV": {"HSE06": 0.08, "screened hybrid": 0.51, "r²SCAN+rVV10": -0.37}}]}, "formation_energy_eV_per_formula_unit": {"HSE06": -1.36, "r²SCAN+rVV10": -1.38, "rev-vdW-DF2": -1.11}}, "formation_energy_when_neutral_eV": {"caution": "Some of these results are doubtful; see the notes after them.", "from hcp Ti and α-S": {"HSE06": 1.59, "r²SCAN+rVV10": 1.95, "rev-vdW-DF2": 1.36}, "on the two limits": "They are lower bounds, since a guest's own compounds with the host's elements may form first, which can raise them by several eV.", "Sn-rich, with Ti from hcp Ti": {"HSE06": 0.91, "r²SCAN+rVV10": 1.26, "rev-vdW-DF2": 0.8}, "S-rich, with Ti from hcp Ti": {"HSE06": 1.59, "r²SCAN+rVV10": 1.95, "rev-vdW-DF2": 1.36}, "notes_on_the_results": {"caution": ["At the charge 0, r²SCAN+rVV10 has another shape or spin than HSE06, and rev-vdW-DF2 starts from that. At the charge 0 the same atoms were 2.5 eV lower as another defect, in HSE06, which isn't counted."]}}, "charge_with_the_Fermi_level_at_mid_gap": {"HSE06": "+1", "screened hybrid": "+1", "r²SCAN+rVV10": "+1", "rev-vdW-DF2": "+1"}, "charges_stable_within_the_gap": {"HSE06": [2, 1, 0, -1], "screened hybrid": [2, 1, 0, -1]}, "charge_transition_levels": [{"transition": "(+2/+1)", "caution": "Some of these results are doubtful; see the notes after them.", "from_the_vacuum_eV": {"HSE06": -6.71, "screened hybrid": -6.78, "r²SCAN+rVV10": -6.6, "rev-vdW-DF2": -6.61, "r²SCAN+rVV10 with spin–orbit coupling": -6.6}, "above_the_valence_band_eV": {"HSE06": 0.73, "screened hybrid": 1.24, "r²SCAN+rVV10": 0.51, "rev-vdW-DF2": 0.33, "r²SCAN+rVV10 with spin–orbit coupling": 0.51}, "below_the_conduction_band_eV": {"HSE06": 1.79, "screened hybrid": 2.34, "r²SCAN+rVV10": 1.44, "rev-vdW-DF2": 1.15, "r²SCAN+rVV10 with spin–orbit coupling": 1.44}, "notes_on_the_results": {"caution": ["At the charge +2 the same atoms were 0.2 eV lower as another defect, in r²SCAN+rVV10's rough search, which isn't counted. At the charge +1 the same atoms were 1.9 eV lower as another defect, in r²SCAN+rVV10's rough search, which isn't counted."]}}, {"transition": "(+1/0)", "caution": "Some of these results are doubtful; see the notes after them.", "from_the_vacuum_eV": {"HSE06": -5.59, "screened hybrid": -5.64, "r²SCAN+rVV10": -5.88, "rev-vdW-DF2": -5.91, "r²SCAN+rVV10 with spin–orbit coupling": -5.88}, "above_the_valence_band_eV": {"HSE06": 1.86, "screened hybrid": 2.39, "r²SCAN+rVV10": 1.23, "rev-vdW-DF2": 1.04, "r²SCAN+rVV10 with spin–orbit coupling": 1.23}, "below_the_conduction_band_eV": {"HSE06": 0.67, "screened hybrid": 1.2, "r²SCAN+rVV10": 0.72, "rev-vdW-DF2": 0.45, "r²SCAN+rVV10 with spin–orbit coupling": 0.72}, "notes_on_the_results": {"caution": ["At the charge 0, r²SCAN+rVV10 has another shape or spin than HSE06, and rev-vdW-DF2 starts from that. At the charge +1 the same atoms were 1.9 eV lower as another defect, in r²SCAN+rVV10's rough search, which isn't counted. At the charge 0 the same atoms were 2.5 eV lower as another defect, in HSE06, which isn't counted."]}}, {"transition": "(0/-1)", "caution": "Some of these results are doubtful; see the notes after them.", "from_the_vacuum_eV": {"HSE06": -5.28, "screened hybrid": -5.43, "r²SCAN+rVV10": -5.28, "rev-vdW-DF2": -5.35, "r²SCAN+rVV10 with spin–orbit coupling": -5.28}, "above_the_valence_band_eV": {"HSE06": 2.16, "screened hybrid": 2.59, "r²SCAN+rVV10": 1.83, "rev-vdW-DF2": 1.59, "r²SCAN+rVV10 with spin–orbit coupling": 1.83}, "below_the_conduction_band_eV": {"HSE06": 0.36, "screened hybrid": 0.99, "r²SCAN+rVV10": 0.12, "rev-vdW-DF2": -0.11, "r²SCAN+rVV10 with spin–orbit coupling": 0.12}, "notes_on_the_results": {"caution": ["At the charge 0, r²SCAN+rVV10 has another shape or spin than HSE06, and rev-vdW-DF2 starts from that. At the charge 0 the same atoms were 2.5 eV lower as another defect, in HSE06, which isn't counted."]}}], "agreement_of_the_methods": "HSE06, r²SCAN+rVV10 and rev-vdW-DF2 agree on the sign of the formation energy from the elements, and span 0.59 eV, or 30% of the largest. HSE06, screened hybrid, r²SCAN+rVV10 and rev-vdW-DF2 agree on its charge at mid-gap. From the vacuum, the 4 functionals' (+2/+1) levels span 0.18 eV, or 7% of HSE06's gap. From the vacuum, the 4 functionals' (+1/0) levels span 0.32 eV, or 13% of HSE06's gap. From the vacuum, the 4 functionals' (0/-1) levels span 0.15 eV, or 6% of HSE06's gap.", "states": [{"charge": 2, "method": "HSE06", "net_spin_μB": 0, "structure": "One S lies 0.62 Å inwards and 0.82 Å sideways from a site of S, with 2 Sn at 2.48 and 2.71 Å and 1 Ti at 2.50 Å. From it, that site's other neighbours are 1 Sn at 3.18 Å. One Sn lies 1.60 Å along the normal and 0.74 Å sideways from a site of Sn, with 4 S at 2.33, 2.38, 2.41 and 2.48 Å and 1 Ti at 3.07 Å. From it, that site's other neighbours are 1 S at 4.04 Å. One Ti lies 0.67 Å along the normal and 1.26 Å sideways from a site of Sn, with 4 S at 2.26, 2.47 and 2.50 (×2) Å and 4 Sn at 2.74, 3.07 and 3.31 (×2) Å. A site of S is empty, and around it Sn–Sn is 3.29 Å, against 3.66 Å in the perfect sheet. Of the host's atoms, these have drawn apart: S–Sn from 2.56 to 3.03 Å, S–Sn from 2.56 to 3.25 Å, S–Sn from 2.56 to 3.43 Å and S–Sn from 2.56 to 3.45 Å. The sheet bends by 0.4 Å across the cell.", "Bader_charges_e": ["S -0.99", "Sn +1.57", "Ti +1.65"], "one_electron_levels_in_the_gap_eV": {"HSE06": ["0.48: filled, 68% on S, 21% on Sn, 10% on Ti", "0.69: filled, 53% on S, 24% on Sn, 23% on Ti", "2.41: empty, 63% on S, 34% on Sn"], "r²SCAN+rVV10 with spin–orbit coupling": ["0.44 (×2): filled", "0.64 (×2): filled", "1.79 (×4): empty"]}, "charge_correction_eV": 2.47, "nearest_atoms": ["S 1.32 -0.44 0.51", "Sn 0.91 0.04 -1.90", "Ti -0.97 0.59 0.47", "S -1.19 1.20 -1.70", "S 0.61 -2.18 -2.54", "S 2.56 1.74 -2.15", "S 0.41 2.46 1.30", "S -2.69 2.07 1.50", "Sn -1.61 -2.59 -0.21", "Sn -3.57 0.05 -0.21", "Sn 2.03 -2.87 -0.46", "Sn 4.18 0.53 -0.48", "Sn -1.43 3.87 0.47", "S 3.96 -1.63 -1.67", "S 3.82 -3.66 1.21", "S 0.37 -3.77 1.16", "S 3.92 2.40 1.14", "S 5.68 -0.56 1.25", "S -3.39 -3.73 1.28", "Sn 2.14 3.65 -0.17", "S -5.28 -0.74 1.39"], "next_states_found": [{"higher_by_eV": {"HSE06": 0.14}, "net_spin_μB": 2, "structure": "One Sn lies 1.40 Å along the normal and 0.66 Å sideways from a site of Sn, with 4 S at 2.33, 2.38, 2.41 and 2.55 Å and 1 Ti at 3.02 Å. From it, that site's other neighbours are 1 S at 4.04 Å. One Ti lies 0.31 Å inwards and 1.39 Å sideways from a site of S, with 4 S at 2.46, 2.53, 2.56 and 2.59 Å and 4 Sn at 3.02, 3.24, 3.26 and 3.38 Å. Those two sites are 2.56 Å apart. Of the host's atoms, these have drawn apart: S–Sn from 2.56 to 3.25 Å and S–Sn from 2.56 to 3.67 Å. The sheet bends by 0.3 Å across the cell."}, {"higher_by_eV": {"HSE06": 0.27}, "net_spin_μB": 2, "structure": "One Sn lies 1.39 Å along the normal and 0.48 Å sideways from a site of Sn, with 4 S at 2.38 (×2), 2.39 and 2.44 Å and 1 Ti at 3.11 Å. From it, that site's other neighbours are 1 S at 4.13 Å. One Ti lies 0.99 Å from the sheet's middle plane, in a hollow, with 4 S at 2.39 (×2), 2.55 and 2.70 Å and 3 Sn at 2.80, 3.11 and 3.13 Å. A site of S is empty, and around it Sn–Sn is 3.47 Å, against 3.66 Å in the perfect sheet. Those two sites are 2.56 Å apart. Of the host's atoms, these have drawn apart: S–Sn from 2.56 to 3.04 Å, S–Sn from 2.56 to 3.06 Å and S–Sn from 2.56 to 3.29 Å. The sheet bends by 0.4 Å across the cell."}]}, {"charge": 1, "method": "HSE06", "net_spin_μB": 1, "structure": "One Sn lies 1.54 Å along the normal and 0.61 Å sideways from a site of Sn, with 4 S at 2.35, 2.37, 2.40 and 2.49 Å and 1 Ti at 3.11 Å. From it, that site's other neighbours are 1 S at 4.06 Å. One Ti lies 0.81 Å from the sheet's middle plane, with 4 S at 2.38, 2.45, 2.66 and 2.81 Å and 4 Sn at 2.76, 3.11, 3.27 and 3.43 Å. A site of S is empty, and around it Sn–Sn is 3.30 Å, against 3.66 Å in the perfect sheet. Those two sites are 2.56 Å apart. Of the host's atoms, these have drawn apart: S–Sn from 2.56 to 3.02 Å, S–Sn from 2.56 to 3.22 Å and S–Sn from 2.56 to 3.23 Å. The sheet bends by 0.4 Å across the cell.", "largest_moments_μB": ["Ti 1.00"], "Bader_charges_e": ["Sn +1.58", "Ti +1.54"], "one_electron_levels_in_the_gap_eV": {"HSE06": ["0.49: up, filled, 61% on S, 20% on Sn, 19% on Ti", "0.52: up, filled, 58% on Ti, 35% on S, 7% on Sn", "0.75: up, filled, 52% on S, 27% on Sn, 20% on Ti", "2.45: up, empty, 64% on S, 34% on Sn", "0.52: down, filled, 68% on S, 23% on Sn, 9% on Ti", "0.84: down, filled, 56% on S, 32% on Sn, 12% on Ti"], "r²SCAN+rVV10 with spin–orbit coupling": ["0.44: filled", "0.48: filled", "0.65: filled", "0.76: filled", "1.16: filled", "1.86 (×2): empty"]}, "charge_correction_eV": 0.65, "nearest_atoms": ["Sn 1.17 -0.03 -1.80", "Ti -0.65 0.53 0.65", "S 1.78 -0.56 0.56", "S 0.98 -2.27 -2.50", "S -0.87 1.14 -1.63", "S 2.91 1.60 -2.09", "S 0.69 2.45 1.38", "Sn -1.24 -2.74 -0.20", "Sn -3.21 -0.09 -0.18", "S -2.64 2.32 1.51", "Sn -1.12 3.74 0.26", "Sn 2.41 -2.99 -0.46", "Sn 4.44 0.36 -0.38", "S 4.35 -1.79 -1.66", "S -3.04 -3.91 1.30", "Sn 2.49 3.50 -0.15", "S 0.77 -3.93 1.17", "S -4.95 -0.92 1.42"]}, {"charge": 0, "method": "HSE06", "net_spin_μB": 2, "structure": "One S lies 0.56 Å inwards and 0.91 Å sideways from a site of S, with 2 Sn at 2.46 and 2.80 Å and 1 Ti at 2.54 Å. From it, that site's other neighbours are 1 Sn at 3.05 Å. One Sn lies 1.49 Å along the normal and 0.61 Å sideways from a site of Sn, with 4 S at 2.38 (×2), 2.39 and 2.46 Å and 1 Ti at 3.09 Å. From it, that site's other neighbours are 1 S at 4.03 Å. One Ti lies 0.82 Å from the sheet's middle plane, in a hollow, with 4 S at 2.38, 2.45, 2.54 and 2.84 Å and 4 Sn at 2.76, 3.09, 3.24 and 3.49 Å. A site of S is empty, and around it Sn–Sn is 3.31 Å, against 3.66 Å in the perfect sheet. Of the host's atoms, these have drawn apart: S–Sn from 2.56 to 3.04 Å, S–Sn from 2.56 to 3.17 Å and S–Sn from 2.56 to 3.19 Å. The sheet bends by 0.4 Å across the cell.", "largest_moments_μB": ["Ti 0.99", "Sn 0.27", "S 0.14", "S 0.13", "S 0.10", "S 0.09", "S 0.08"], "Bader_charges_e": ["S -1.02", "Sn +1.57", "Ti +1.55"], "one_electron_levels_in_the_gap_eV": {"HSE06": ["0.50: up, filled, 65% on S, 22% on Sn, 13% on Ti", "0.66: up, filled, 63% on Ti, 32% on S, 6% on Sn", "0.84: up, filled, 55% on S, 29% on Sn, 16% on Ti", "1.66: up, filled, 64% on S, 34% on Sn", "0.55: down, filled, 67% on S, 23% on Sn, 10% on Ti", "0.92: down, filled, 58% on S, 33% on Sn, 9% on Ti", "2.39: down, empty, 63% on S, 35% on Sn"], "r²SCAN+rVV10 with spin–orbit coupling": ["0.08 (×2): filled", "0.28 (×2): filled", "0.53 (×2): filled", "0.94 (×2): filled", "1.67 (×2): empty"]}, "nearest_atoms": ["S 1.27 -0.49 0.62", "Sn 0.88 0.12 -1.73", "Ti -0.99 0.66 0.66", "S 0.65 -2.11 -2.50", "S -1.20 1.28 -1.62", "S 2.56 1.80 -2.04", "S 0.34 2.58 1.42", "Sn -1.55 -2.65 -0.29", "Sn -3.53 0.01 -0.20", "Sn 4.08 0.44 -0.13", "Sn 2.10 -2.91 -0.50", "S -3.01 2.46 1.52", "Sn -1.44 3.84 0.25", "S 0.44 -3.84 1.12", "S 3.86 -3.77 1.24", "S 4.02 -1.76 -1.62", "S -3.36 -3.82 1.25", "S 5.82 -0.70 1.44", "Sn 2.19 3.59 -0.13", "S 3.95 2.59 1.37", "S -5.28 -0.83 1.40"], "next_states_found": [{"higher_by_eV": {"HSE06": 0.1}, "net_spin_μB": 0, "structure": "One Ti lies 0.15 Å outwards and 1.39 Å sideways from a site of S, with 2 S at 2.28 Å and 3 Sn at 2.64 and 3.15 (×2) Å. Of the host's atoms, these have drawn apart: S–Sn from 2.56 to 3.02 Å (×2) and S–Sn from 2.56 to 3.17 Å (×2). The sheet bends by 0.3 Å across the cell."}, {"higher_by_eV": {"HSE06": 0.21}, "net_spin_μB": 2, "structure": "One Ti lies 0.28 Å beyond the sheet's outer plane of atoms, with 2 S at 2.35 and 2.37 Å and 2 Sn at 2.66 and 3.24 Å. A site of S is empty, and around it Sn–Sn is 3.55, 3.60 and 3.70 Å, against 3.66 Å in the perfect sheet. Of the host's atoms, these have drawn apart: S–Sn from 2.56 to 3.22 Å and S–Sn from 2.56 to 3.23 Å. The sheet bends by 0.3 Å across the cell."}]}, {"charge": -1, "method": "HSE06", "net_spin_μB": 1, "structure": "One Ti lies 0.16 Å beyond the sheet's outer plane of atoms, with 2 S at 2.39 Å and 3 Sn at 2.66 and 3.18 (×2) Å. A site of S is empty, and around it Sn–Sn is 3.40 and 3.63 (×2) Å, against 3.66 Å in the perfect sheet. Of the host's atoms, these have drawn apart: S–Sn from 2.56 to 3.02 Å (×2) and S–Sn from 2.56 to 3.24 Å (×2). The sheet bends by 0.3 Å across the cell.", "largest_moments_μB": ["Ti 1.02"], "Bader_charges_e": ["Ti +1.35"], "one_electron_levels_in_the_gap_eV": {"HSE06": ["0.08: up, filled, 92% on S, 8% on Sn", "0.13 (×2): up, filled, 92% on S, 8% on Sn", "0.41: up, filled, 55% on S, 27% on Ti, 18% on Sn", "0.62: up, filled, 52% on S, 29% on Ti, 19% on Sn", "0.93: up, filled, 55% on Ti, 34% on S, 11% on Sn", "1.13: up, filled, 61% on S, 28% on Sn, 11% on Ti", "0.08: down, filled, 92% on S, 8% on Sn", "0.13 (×2): down, filled, 92% on S, 8% on Sn", "0.53: down, filled, 67% on S, 21% on Sn, 13% on Ti", "0.89: down, filled, 51% on S, 27% on Sn, 23% on Ti", "1.17: down, filled, 62% on S, 30% on Sn, 8% on Ti"], "r²SCAN+rVV10 with spin–orbit coupling": ["0.08 (×2): filled", "0.14 (×4): filled", "0.39: filled", "0.50: filled", "0.59: filled", "0.79: filled", "1.05: filled", "1.08: filled", "1.38: filled"]}, "charge_correction_eV": 0.54, "nearest_atoms": ["Ti 0.00 -0.71 1.37", "Sn -1.70 1.66 0.11", "Sn 1.70 1.66 0.11", "S -1.80 -2.27 1.26", "S 1.80 -2.27 1.26", "Sn 0.00 -1.26 -1.23", "S -1.82 3.88 1.56", "S 1.82 3.88 1.56", "S 0.00 2.93 -1.46", "S 3.87 0.56 1.43", "S -3.87 0.56 1.43"]}], "lowest_neutral_shapes_of_the_search": [{"method": "r²SCAN+rVV10, roughly, in the small cell", "above_the_lowest_eV": 0.0, "net_spin_μB": 0, "structure": "One Ti lies 0.20 Å outwards and 1.37 Å sideways from a site of S, with 2 S at 2.28 Å and 3 Sn at 2.65 and 3.16 (×2) Å. Of the host's atoms, these have drawn apart: S–Sn from 2.57 to 3.17 Å (×2). The sheet bends by 0.2 Å across the cell."}, {"method": "r²SCAN+rVV10, roughly, in the small cell", "above_the_lowest_eV": 0.32, "net_spin_μB": 2, "structure": "One Ti lies 0.30 Å beyond the sheet's outer plane of atoms, with 2 S at 2.35 Å and 2 Sn at 2.66 and 3.21 Å. A site of S is empty, and around it Sn–Sn is 3.48, 3.54 and 3.64 Å, against 3.66 Å in the perfect sheet. Of the host's atoms, these have drawn apart: S–Sn from 2.57 to 3.20 Å and S–Sn from 2.57 to 3.21 Å. The sheet bends by 0.2 Å across the cell."}, {"method": "r²SCAN+rVV10, roughly, in the small cell", "above_the_lowest_eV": 0.35, "net_spin_μB": 2, "structure": "One Sn lies 1.36 Å along the normal and 0.43 Å sideways from a site of Sn, with 4 S at 2.36, 2.38, 2.43 and 2.73 Å and 1 Ti at 2.75 Å. From it, that site's other neighbours are 1 S at 3.84 Å. One Ti lies 0.52 Å inwards and 1.34 Å sideways from a site of S, with 3 S at 2.45, 2.55 and 2.64 Å and 4 Sn at 2.75, 2.81, 3.16 and 3.44 Å. Those two sites are 2.57 Å apart. Of the host's atoms, these have drawn apart: S–Sn from 2.57 to 3.12 Å. The sheet bends by 0.2 Å across the cell."}, {"method": "r²SCAN+rVV10, roughly, in the small cell", "above_the_lowest_eV": 0.47, "net_spin_μB": 2, "structure": "One Sn lies 1.52 Å along the normal and 0.60 Å sideways from a site of Sn, with 4 S at 2.38 (×2), 2.39 and 2.51 Å and 1 Ti at 3.05 Å. From it, that site's other neighbours are 1 S at 4.06 Å. One Ti lies 0.64 Å inwards and 1.39 Å sideways from a site of S, with 4 S at 2.38, 2.43, 2.52 and 2.99 Å and 4 Sn at 2.74, 3.05, 3.29 and 3.32 Å. Those two sites are 2.58 Å apart. Of the host's atoms, these have drawn apart: S–Sn from 2.57 to 3.04 Å and S–Sn from 2.57 to 3.16 Å. The sheet bends by 0.2 Å across the cell."}], "the_same_neutral_atoms_as_another_defect": {"lower_by_eV": {"HSE06": 2.53, "r²SCAN+rVV10": 2.6}, "method": "HSE06", "net_spin_μB": 0, "structure": "One Ti lies 1.27 Å from the sheet's middle plane, in line with a site of S on the sheet's far side along the normal, with 3 S at 2.33 Å and 3 Sn at 2.71 Å. A site of S is empty, and around it Sn–Sn is 3.85 Å, against 3.66 Å in the perfect sheet. Of the host's atoms, these have drawn apart: S–Sn from 2.56 to 3.06 Å (×6)."}, "run_times": ["r²SCAN+rVV10 single point in our DFT code (36 atoms): 12 s on 4 vCPUs (AMD EPYC).", "r²SCAN+rVV10 rough relaxations of the search, up to eight in turn, in our DFT code, 21 runs (36 atoms): 108 to 4,921 s each on 4 vCPUs (AMD EPYC, Intel Xeon).", "relaxations with a learned potential, and not DFT (36 atoms): 14 s on one shared H100.", "relaxations with the learned potential PET-MAD, and not DFT (36 atoms): 430 s on 16 vCPUs (AMD EPYC).", "r²SCAN+rVV10 single point in our DFT code, 7 runs (108 atoms): 27 to 258 s each on 16 vCPUs (AMD EPYC, AMD EPYC 9755, Intel Xeon).", "r²SCAN+rVV10 relaxation in our DFT code, 15 runs (108 atoms): 87 to 1,069 s each on 16 vCPUs (AMD EPYC, Intel Xeon).", "HSE06 single point in our DFT code (108 atoms): 14 s on one H100.", "HSE06 relaxation in our DFT code, 20 runs (108 atoms): 13 to 56 s each on one H100.", "r²SCAN+rVV10 search for a lower electronic state in our DFT code, 7 runs (108 atoms): 212 to 650 s each on 16 vCPUs (AMD EPYC, AMD EPYC 9755, Intel Xeon).", "HSE06 search for a lower electronic state in our DFT code, 8 runs (108 atoms): 31 to 53 s each on one H100.", "screened hybrid single point in our DFT code (108 atoms): 26 s on one H200.", "screened hybrid single point with a search for a lower electronic state in our DFT code, 5 runs (108 atoms): 40 to 109 s each on one H100.", "rev-vdW-DF2 single point in our DFT code (108 atoms): 23 s on 16 vCPUs (AMD EPYC).", "rev-vdW-DF2 relaxation with a search for a lower electronic state in our DFT code, 5 runs (108 atoms): 126 to 473 s each on 16 vCPUs (AMD EPYC, AMD EPYC 9755, Intel Xeon).", "r²SCAN+rVV10 spin–orbit single point in our DFT code (108 atoms): 13 s on one H200.", "r²SCAN+rVV10 spin–orbit single point with a search for a lower electronic state in our DFT code, 5 runs (108 atoms): 15 to 33 s each on one H100."]}